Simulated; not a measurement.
{"material": "amorphous Si₀.₆Zr₀.₄O₂ on 4H-SiC", "family": "amorphous insulators on GaN and silicon carbide", "design": {"channel": "4H-SiC", "host": "Si", "guest": "Zr", "share": 0.4, "nitrogen": 0}, "what": "one periodic stack of amorphous Si₀.₆Zr₀.₄O₂ and 4H-SiC(0001), with two interfaces", "formula": "Zr14C120H24O82Si141", "method": "Quenched from the melt with the learned potential PET-MAD, and partly relaxed in r²SCAN with the channel's inner planes held. The barriers use this stack's line-up, HSE06 edges for the channel, and dielectric-dependent PBE0 edges for the vibrating glass. The channel is two mirrored halves, whose backs are capped with hydrogen and face each other across a gap.", "check_against_measurements": {"summary": "Barriers for holes were compared with 18 photoemission values from three groups, mostly of simple oxides on GaN. A change of insulator within one group's values was 0.63 eV off, against 1.03 eV for predicting no change, but among the metal oxides alone it was hardly better than predicting no change. Barriers for electrons failed the same check (1.6 eV off, no better than no change), and oxynitrides, the interface's own dipole and the other properties are unchecked.", "properties": {"barrier for holes": {"bar": "missed, with an error in a change of 0.63 eV, where 0.5 was allowed and predicting no change gives 1.03", "least_change_taken_as_resolved": "0.65 eV"}}, "failed": {"barrier for electrons": "an error in a change of 1.63 eV, against a bar of 0.50 and 1.60 for predicting no change"}}, "known_limit": "Against 12 measured cases on GaN and SiC, ten of this method's conduction edges were within about 0.8 eV, as often high as low. MgO's was about 3 eV too low, and that of an oxide of Al and Ti 1.5 eV too high. So a change in the barrier for electrons between insulators was no better than predicting none.", "caveats": ["By our own rule, a cell is partly crystallised if its cations' strongest Bragg peak is over half a perfect crystal's. Glassy ones have 0.15 to 0.4 of it, and some lie between.", "The hybrid's gaps of these glasses can miss those of real films by about 2 eV either way. Silica's is 9.9 eV against a measured 8.9 (Afanas'ev and Stesmans, 2000), and MgO's barriers on GaN are 2.3 eV for holes and 0.1 for electrons, against a measured 1.2 and 2.8 (Supardan and colleagues, 2019)."], "against_photoemission": "This very pair wasn't compared. In the check's SiO₂ on 4H-SiC, the insulator's conduction edge over the channel's valence edge is 0.13 eV above one group's measured value, and the barrier for holes is 0.88 eV above one group's measured value. This design may miss by another amount.", "quench_ps": 13.8, "partly_crystallised": false, "strongest_bragg_peak_of_the_cations": 0.232, "barriers_ev": {"electrons": 1.483, "holes": 3.124}, "r2scan_gap_at_one_k_point_ev": 2.741, "largest_force_left_ev_angstrom": 0.051, "structure_from_learned_potential": {"lattice_angstrom": [[9.228, 5.328, 0.0], [-9.228, 5.328, 0.0], [0.0, 0.0, 46.84]], "sites_fractional": [["Si", 0.9958, 0.4992, 0.5862], ["Si", 0.1587, 0.8316, 0.5843], ["Si", 0.996, 0.0016, 0.5861], ["Si", 0.1675, 0.3353, 0.5873], ["Si", 0.3344, 0.6749, 0.5853], ["Si", 0.3325, 0.1662, 0.585], ["Si", 0.4975, 0.499, 0.5832], ["Si", 0.6602, 0.8315, 0.5857], ["Si", 0.4971, 0.0039, 0.5844], ["Si", 0.6652, 0.3371, 0.5843], ["Si", 0.8265, 0.6647, 0.5855], ["Si", 0.8331, 0.1689, 0.5854], ["C", 0.1636, 0.6662, 0.5724], ["C", 0.3282, 0.9982, 0.5712], ["C", 0.1658, 0.1678, 0.5726], ["C", 0.3315, 0.5037, 0.5727], ["C", 0.4993, 0.8383, 0.5712], ["C", 0.497, 0.3318, 0.5704], ["C", 0.6638, 0.6679, 0.571], ["C", 0.8286, 0.9988, 0.5722], ["C", 0.6659, 0.1699, 0.5721], ["C", 0.8327, 0.502, 0.5714], ["C", 0.993, 0.8329, 0.5722], ["C", 0.001, 0.3355, 0.5723], ["Si", 0.166, 0.6661, 0.5317], ["Si", 0.3323, 0.9996, 0.5312], ["Si", 0.1664, 0.167, 0.5319], ["Si", 0.3324, 0.5004, 0.5318], ["Si", 0.5002, 0.8343, 0.5312], ["Si", 0.4993, 0.3327, 0.5308], ["Si", 0.6667, 0.6673, 0.5312], ["Si", 0.8323, 0.9995, 0.5318], ["Si", 0.6668, 0.1674, 0.5315], ["Si", 0.8335, 0.5004, 0.5313], ["Si", 0.9982, 0.8332, 0.5316], ["Si", 0.0005, 0.3339, 0.5319], ["C", 0.1667, 0.5, 0.518], ["C", 0.3333, 0.8333, 0.518], ["C", 0.1667, 1.0, 0.518], ["C", 0.3333, 0.3333, 0.518], ["C", 0.5, 0.6667, 0.518], ["C", 0.5, 0.1667, 0.518], ["C", 0.6667, 0.5, 0.518], ["C", 0.8333, 0.8333, 0.518], ["C", 0.6667, 1.0, 0.518], ["C", 0.8333, 0.3333, 0.518], ["C", 0.0, 0.6667, 0.518], ["C", 0.0, 0.1667, 0.518], ["Si", 0.1667, 0.5, 0.4776], ["Si", 0.3333, 0.8333, 0.4776], ["Si", 0.1667, 1.0, 0.4776], ["Si", 0.3333, 0.3333, 0.4776], ["Si", 0.5, 0.6667, 0.4776], ["Si", 0.5, 0.1667, 0.4776], ["Si", 0.6667, 0.5, 0.4776], ["Si", 0.8333, 0.8333, 0.4776], ["Si", 0.6667, 1.0, 0.4776], ["Si", 0.8333, 0.3333, 0.4776], ["Si", 0.0, 0.6667, 0.4776], ["Si", 0.0, 0.1667, 0.4776], ["C", 0.1667, 0.6667, 0.4641], ["C", 0.3333, 0.0, 0.4641], ["C", 0.1667, 0.1667, 0.4641], ["C", 0.3333, 0.5, 0.4641], ["C", 0.5, 0.8333, 0.4641], ["C", 0.5, 0.3333, 0.4641], ["C", 0.6667, 0.6667, 0.4641], ["C", 0.8333, 0.0, 0.4641], ["C", 0.6667, 0.1667, 0.4641], ["C", 0.8333, 0.5, 0.4641], ["C", 0.0, 0.8333, 0.4641], ["C", 0.0, 0.3333, 0.4641], ["Si", 0.1667, 0.6667, 0.4238], ["Si", 0.3333, 0.0, 0.4238], ["Si", 0.1667, 0.1667, 0.4238], ["Si", 0.3333, 0.5, 0.4238], ["Si", 0.5, 0.8333, 0.4238], ["Si", 0.5, 0.3333, 0.4238], ["Si", 0.6667, 0.6667, 0.4238], ["Si", 0.8333, 0.0, 0.4238], ["Si", 0.6667, 0.1667, 0.4238], ["Si", 0.8333, 0.5, 0.4238], ["Si", 0.0, 0.8333, 0.4238], ["Si", 0.0, 0.3333, 0.4238], ["C", 1.0, 0.5, 0.4105], ["C", 0.1667, 0.8333, 0.4105], ["C", 0.0, 0.0, 0.4105], ["C", 0.1667, 0.3333, 0.4105], ["C", 0.3333, 0.6667, 0.4105], ["C", 0.3333, 0.1667, 0.4105], ["C", 0.5, 0.5, 0.4105], ["C", 0.6667, 0.8333, 0.4105], ["C", 0.5, 1.0, 0.4105], ["C", 0.6667, 0.3333, 0.4105], ["C", 0.8333, 0.6667, 0.4105], ["C", 0.8333, 0.1667, 0.4105], ["Si", 1.0, 0.5, 0.37], ["Si", 0.1667, 0.8333, 0.37], ["Si", 0.0, 0.0, 0.37], ["Si", 0.1667, 0.3333, 0.37], ["Si", 0.3333, 0.6667, 0.37], ["Si", 0.3333, 0.1667, 0.37], ["Si", 0.5, 0.5, 0.37], ["Si", 0.6667, 0.8333, 0.37], ["Si", 0.5, 1.0, 0.37], ["Si", 0.6667, 0.3333, 0.37], ["Si", 0.8333, 0.6667, 0.37], ["Si", 0.8333, 0.1667, 0.37], ["C", 0.1667, 0.6667, 0.3566], ["C", 0.3333, 0.0, 0.3566], ["C", 0.1667, 0.1667, 0.3566], ["C", 0.3333, 0.5, 0.3566], ["C", 0.5, 0.8333, 0.3566], ["C", 0.5, 0.3333, 0.3566], ["C", 0.6667, 0.6667, 0.3566], ["C", 0.8333, 0.0, 0.3566], ["C", 0.6667, 0.1667, 0.3566], ["C", 0.8333, 0.5, 0.3566], ["C", 0.0, 0.8333, 0.3566], ["C", 0.0, 0.3333, 0.3566], ["H", 0.1667, 0.6667, 0.3337], ["H", 0.3333, 0.0, 0.3337], ["H", 0.1667, 0.1667, 0.3337], ["H", 0.3333, 0.5, 0.3337], ["H", 0.5, 0.8333, 0.3337], ["H", 0.5, 0.3333, 0.3337], ["H", 0.6667, 0.6667, 0.3337], ["H", 0.8333, 0.0, 0.3337], ["H", 0.6667, 0.1667, 0.3337], ["H", 0.8333, 0.5, 0.3337], ["H", 0.0, 0.8333, 0.3337], ["H", 0.0, 0.3333, 0.3337], ["Si", 0.0014, 0.5078, 0.9999], ["Si", 0.1657, 0.8362, 0.0016], ["Si", 0.9983, 0.0033, 0.0024], ["Si", 0.167, 0.333, 0.9992], ["Si", 0.333, 0.6671, 0.9985], ["Si", 0.328, 0.1679, 0.9989], ["Si", 0.507, 0.5094, 0.9983], ["Si", 0.6699, 0.8394, 0.0032], ["Si", 0.4988, 0.9981, 0.0005], ["Si", 0.664, 0.333, 0.9991], ["Si", 0.8341, 0.6699, 0.0009], ["Si", 0.8313, 0.1763, 0.9975], ["C", 0.1685, 0.6698, 0.0137], ["C", 0.3333, 0.0037, 0.0127], ["C", 0.1666, 0.1694, 0.0147], ["C", 0.3344, 0.5009, 0.0118], ["C", 0.4976, 0.8322, 0.0139], ["C", 0.4982, 0.3356, 0.0114], ["C", 0.67, 0.6705, 0.0145], ["C", 0.8349, 0.011, 0.0138], ["C", 0.665, 0.168, 0.0131], ["C", 0.8313, 0.5007, 0.0132], ["C", 0.9985, 0.8355, 0.0146], ["C", 0.0011, 0.3386, 0.0115], ["Si", 0.1673, 0.6669, 0.0538], ["Si", 0.3334, 0.0011, 0.0536], ["Si", 0.1672, 0.1676, 0.0542], ["Si", 0.3336, 0.5, 0.0529], ["Si", 0.4988, 0.8326, 0.0539], ["Si", 0.4994, 0.3337, 0.0528], ["Si", 0.6673, 0.6667, 0.0542], ["Si", 0.8338, 0.0031, 0.0539], ["Si", 0.6668, 0.1668, 0.0535], ["Si", 0.8327, 0.4998, 0.0537], ["Si", 0.9994, 0.8334, 0.0544], ["Si", 0.0001, 0.334, 0.053], ["C", 0.1667, 0.5, 0.0671], ["C", 0.3333, 0.8333, 0.0671], ["C", 0.1667, 1.0, 0.0671], ["C", 0.3333, 0.3333, 0.0671], ["C", 0.5, 0.6667, 0.0671], ["C", 0.5, 0.1667, 0.0671], ["C", 0.6667, 0.5, 0.0671], ["C", 0.8333, 0.8333, 0.0671], ["C", 0.6667, 1.0, 0.0671], ["C", 0.8333, 0.3333, 0.0671], ["C", 0.0, 0.6667, 0.0671], ["C", 0.0, 0.1667, 0.0671], ["Si", 0.1667, 0.5, 0.1075], ["Si", 0.3333, 0.8333, 0.1075], ["Si", 0.1667, 1.0, 0.1075], ["Si", 0.3333, 0.3333, 0.1075], ["Si", 0.5, 0.6667, 0.1075], ["Si", 0.5, 0.1667, 0.1075], ["Si", 0.6667, 0.5, 0.1075], ["Si", 0.8333, 0.8333, 0.1075], ["Si", 0.6667, 1.0, 0.1075], ["Si", 0.8333, 0.3333, 0.1075], ["Si", 0.0, 0.6667, 0.1075], ["Si", 0.0, 0.1667, 0.1075], ["C", 0.1667, 0.6667, 0.121], ["C", 0.3333, 0.0, 0.121], ["C", 0.1667, 0.1667, 0.121], ["C", 0.3333, 0.5, 0.121], ["C", 0.5, 0.8333, 0.121], ["C", 0.5, 0.3333, 0.121], ["C", 0.6667, 0.6667, 0.121], ["C", 0.8333, 0.0, 0.121], ["C", 0.6667, 0.1667, 0.121], ["C", 0.8333, 0.5, 0.121], ["C", 0.0, 0.8333, 0.121], ["C", 0.0, 0.3333, 0.121], ["Si", 0.1667, 0.6667, 0.1613], ["Si", 0.3333, 0.0, 0.1613], ["Si", 0.1667, 0.1667, 0.1613], ["Si", 0.3333, 0.5, 0.1613], ["Si", 0.5, 0.8333, 0.1613], ["Si", 0.5, 0.3333, 0.1613], ["Si", 0.6667, 0.6667, 0.1613], ["Si", 0.8333, 0.0, 0.1613], ["Si", 0.6667, 0.1667, 0.1613], ["Si", 0.8333, 0.5, 0.1613], ["Si", 0.0, 0.8333, 0.1613], ["Si", 0.0, 0.3333, 0.1613], ["C", 1.0, 0.5, 0.1746], ["C", 0.1667, 0.8333, 0.1746], ["C", 0.0, 0.0, 0.1746], ["C", 0.1667, 0.3333, 0.1746], ["C", 0.3333, 0.6667, 0.1746], ["C", 0.3333, 0.1667, 0.1746], ["C", 0.5, 0.5, 0.1746], ["C", 0.6667, 0.8333, 0.1746], ["C", 0.5, 1.0, 0.1746], ["C", 0.6667, 0.3333, 0.1746], ["C", 0.8333, 0.6667, 0.1746], ["C", 0.8333, 0.1667, 0.1746], ["Si", 1.0, 0.5, 0.215], ["Si", 0.1667, 0.8333, 0.215], ["Si", 0.0, 0.0, 0.215], ["Si", 0.1667, 0.3333, 0.215], ["Si", 0.3333, 0.6667, 0.215], ["Si", 0.3333, 0.1667, 0.215], ["Si", 0.5, 0.5, 0.215], ["Si", 0.6667, 0.8333, 0.215], ["Si", 0.5, 1.0, 0.215], ["Si", 0.6667, 0.3333, 0.215], ["Si", 0.8333, 0.6667, 0.215], ["Si", 0.8333, 0.1667, 0.215], ["C", 0.1667, 0.6667, 0.2285], ["C", 0.3333, 0.0, 0.2285], ["C", 0.1667, 0.1667, 0.2285], ["C", 0.3333, 0.5, 0.2285], ["C", 0.5, 0.8333, 0.2285], ["C", 0.5, 0.3333, 0.2285], ["C", 0.6667, 0.6667, 0.2285], ["C", 0.8333, 0.0, 0.2285], ["C", 0.6667, 0.1667, 0.2285], ["C", 0.8333, 0.5, 0.2285], ["C", 0.0, 0.8333, 0.2285], ["C", 0.0, 0.3333, 0.2285], ["H", 0.1667, 0.6667, 0.2513], ["H", 0.3333, 0.0, 0.2513], ["H", 0.1667, 0.1667, 0.2513], ["H", 0.3333, 0.5, 0.2513], ["H", 0.5, 0.8333, 0.2513], ["H", 0.5, 0.3333, 0.2513], ["H", 0.6667, 0.6667, 0.2513], ["H", 0.8333, 0.0, 0.2513], ["H", 0.6667, 0.1667, 0.2513], ["H", 0.8333, 0.5, 0.2513], ["H", 0.0, 0.8333, 0.2513], ["H", 0.0, 0.3333, 0.2513], ["O", 0.8446, 0.1752, 0.6196], ["Zr", 0.7081, 0.0486, 0.7474], ["O", 0.439, 0.4289, 0.8073], ["O", 0.0504, 0.3823, 0.6629], ["O", 0.6874, 0.8509, 0.9693], ["O", 0.0428, 0.7066, 0.9193], ["O", 0.6125, 0.4844, 0.6656], ["Si", 0.7365, 0.2625, 0.9411], ["O", 0.8929, 0.5067, 0.6767], ["Zr", 0.9311, 0.6515, 0.7096], ["O", 0.0922, 0.1006, 0.7318], ["O", 0.0087, 0.0145, 0.9677], ["Si", 0.8033, 0.4291, 0.8831], ["O", 0.0819, 0.8386, 0.7257], ["O", 0.3274, 0.6606, 0.9637], ["O", 0.4342, 0.6041, 0.6598], ["O", 0.6644, 0.9962, 0.8467], ["Si", 0.4919, 0.6296, 0.8763], ["O", 0.7342, 0.6291, 0.7121], ["Zr", 0.3247, 0.6725, 0.9205], ["O", 0.3494, 0.1607, 0.62], ["O", 0.3097, 0.2279, 0.8394], ["O", 0.4885, 0.1227, 0.8266], ["Si", 0.1449, 0.1517, 0.9521], ["O", 0.7839, 0.715, 0.7859], ["Si", 0.7539, 0.9208, 0.8555], ["O", 0.3485, 0.8724, 0.9184], ["O", 0.5653, 0.0192, 0.7762], ["O", 0.6327, 0.8107, 0.6206], ["O", 0.8546, 0.6761, 0.9647], ["O", 0.6236, 0.0979, 0.7054], ["Si", 0.9704, 0.9732, 0.9021], ["O", 0.4439, 0.6429, 0.748], ["O", 0.1582, 0.303, 0.964], ["O", 0.0975, 0.1144, 0.9185], ["O", 0.3091, 0.8075, 0.8195], ["O", 0.2554, 0.3951, 0.7584], ["O", 0.3523, 0.7055, 0.6198], ["O", 0.4378, 0.4484, 0.7093], ["O", 0.7026, 0.4118, 0.8044], ["O", 0.6442, 0.3479, 0.8695], ["Zr", 0.1628, 0.0157, 0.7023], ["Si", 0.4198, 0.0868, 0.6401], ["O", 0.6654, 0.3247, 0.9641], ["O", 0.8527, 0.6042, 0.8809], ["O", 0.6547, 0.7613, 0.8692], ["Zr", 0.0932, 0.0786, 0.8375], ["O", 0.8138, 0.3871, 0.9166], ["Si", 0.6509, 0.4947, 0.6326], ["O", 0.3644, 0.668, 0.8724], ["O", 0.2945, 0.1586, 0.9637], ["O", 0.8241, 0.2046, 0.9623], ["O", 0.7968, 0.6394, 0.6205], ["O", 0.1373, 0.8253, 0.6185], ["Si", 0.5315, 0.1819, 0.6984], ["Zr", 0.5147, 0.9644, 0.8161], ["O", 0.9913, 0.0108, 0.6206], ["O", 0.1629, 0.1959, 0.6738], ["Zr", 0.0552, 0.1989, 0.7612], ["Si", 0.152, 0.7822, 0.8283], ["O", 0.6616, 0.3575, 0.6192], ["Si", 0.3124, 0.3884, 0.8367], ["O", 0.5408, 0.5438, 0.9646], ["O", 0.904, 0.0237, 0.8748], ["O", 0.1508, 0.6729, 0.6615], ["O", 0.2254, 0.4853, 0.7071], ["O", 0.0484, 0.9008, 0.883], ["O", 0.173, 0.3318, 0.6221], ["Si", 0.7571, 0.8432, 0.7954], ["O", 0.8967, 0.2292, 0.749], ["Zr", 0.8585, 0.577, 0.7847], ["O", 0.5309, 0.8785, 0.6655], ["Zr", 0.4103, 0.5783, 0.7889], ["O", 0.9845, 0.5009, 0.6209], ["O", 0.4555, 0.4862, 0.8581], ["O", 0.029, 0.8324, 0.6727], ["O", 0.4959, 0.9878, 0.9662], ["O", 0.2925, 0.9655, 0.6607], ["O", 0.9052, 0.5474, 0.7465], ["Si", 0.6577, 0.974, 0.6882], ["O", 0.0002, 0.5361, 0.965], ["O", 0.1245, 0.7211, 0.8628], ["O", 0.0299, 0.6493, 0.8102], ["O", 0.622, 0.1256, 0.9217], ["O", 0.5814, 0.7769, 0.8022], ["Zr", 0.6519, 0.7201, 0.9382], ["O", 0.1564, 0.3159, 0.8564], ["Si", 0.0163, 0.7342, 0.8865], ["Zr", 0.2568, 0.4164, 0.669], ["O", 0.8191, 0.9772, 0.7734], ["O", 0.8449, 0.8465, 0.9196], ["O", 0.4799, 0.5905, 0.9103], ["O", 0.4905, 0.0166, 0.6193], ["O", 0.9211, 0.4115, 0.8641], ["Si", 0.3416, 0.4977, 0.73], ["O", 0.5314, 0.1916, 0.6639], ["O", 0.8404, 0.9077, 0.827], ["O", 0.1437, 0.8225, 0.967], ["O", 0.2647, 0.507, 0.8218], ["O", 0.0787, 0.1582, 0.8025], ["Si", 0.0059, 0.6829, 0.9526], ["O", 0.5612, 0.8466, 0.9242], ["O", 0.6634, 0.8984, 0.7175], ["O", 0.145, 0.5085, 0.9049], ["O", 0.5103, 0.4911, 0.6177], ["O", 0.3715, 0.1026, 0.7117], ["Si", 0.5086, 0.9635, 0.9323], ["Zr", 0.9773, 0.1517, 0.6469], ["Si", 0.4897, 0.7503, 0.6418], ["O", 0.1322, 0.9224, 0.8266], ["Si", 0.1434, 0.8165, 0.6526], ["O", 0.8155, 0.0535, 0.6742], ["Zr", 0.5449, 0.3221, 0.8325], ["Si", 0.0114, 0.5086, 0.6554], ["O", 0.6159, 0.3445, 0.7113], ["Zr", 0.1327, 0.4936, 0.8639], ["Si", 0.6022, 0.4822, 0.7001]]}, "structure_after_r2scan": {"lattice_angstrom": [[9.228, 5.328, 0.0], [-9.228, 5.328, 0.0], [0.0, 0.0, 46.84]], "sites_fractional": [["Si", 0.9979, 0.4976, 0.5858], ["Si", 0.1607, 0.8299, 0.5839], ["Si", 0.9974, 0.999, 0.5857], ["Si", 0.169, 0.333, 0.587], ["Si", 0.3355, 0.6718, 0.5852], ["Si", 0.3345, 0.1643, 0.585], ["Si", 0.4994, 0.4971, 0.5834], ["Si", 0.6612, 0.829, 0.5854], ["Si", 0.4979, 0.0009, 0.5841], ["Si", 0.6667, 0.3352, 0.5842], ["Si", 0.8283, 0.663, 0.5852], ["Si", 0.8345, 0.1668, 0.5854], ["C", 0.1653, 0.6647, 0.5723], ["C", 0.3295, 0.9967, 0.5712], ["C", 0.1673, 0.1658, 0.5726], ["C", 0.3331, 0.5014, 0.5728], ["C", 0.5001, 0.8359, 0.5712], ["C", 0.4981, 0.3303, 0.5706], ["C", 0.6651, 0.666, 0.5711], ["C", 0.8296, 0.9969, 0.5723], ["C", 0.6669, 0.1677, 0.5723], ["C", 0.8342, 0.5002, 0.5714], ["C", 0.9948, 0.8312, 0.5721], ["C", 0.0021, 0.3336, 0.5723], ["Si", 0.1664, 0.6658, 0.5316], ["Si", 0.3324, 0.9993, 0.5311], ["Si", 0.1669, 0.1666, 0.5319], ["Si", 0.3328, 0.5, 0.5318], ["Si", 0.5003, 0.834, 0.5312], ["Si", 0.4994, 0.3324, 0.5309], ["Si", 0.6668, 0.667, 0.5312], ["Si", 0.8323, 0.999, 0.5318], ["Si", 0.667, 0.167, 0.5315], ["Si", 0.8337, 0.5001, 0.5313], ["Si", 0.9983, 0.8327, 0.5315], ["Si", 0.0007, 0.3335, 0.5319], ["C", 0.1667, 0.5, 0.518], ["C", 0.3333, 0.8333, 0.518], ["C", 0.1667, 1.0, 0.518], ["C", 0.3333, 0.3333, 0.518], ["C", 0.5, 0.6667, 0.518], ["C", 0.5, 0.1667, 0.518], ["C", 0.6667, 0.5, 0.518], ["C", 0.8333, 0.8333, 0.518], ["C", 0.6667, 1.0, 0.518], ["C", 0.8333, 0.3333, 0.518], ["C", 0.0, 0.6667, 0.518], ["C", 0.0, 0.1667, 0.518], ["Si", 0.1667, 0.5, 0.4776], ["Si", 0.3333, 0.8333, 0.4776], ["Si", 0.1667, 1.0, 0.4776], ["Si", 0.3333, 0.3333, 0.4776], ["Si", 0.5, 0.6667, 0.4776], ["Si", 0.5, 0.1667, 0.4776], ["Si", 0.6667, 0.5, 0.4776], ["Si", 0.8333, 0.8333, 0.4776], ["Si", 0.6667, 1.0, 0.4776], ["Si", 0.8333, 0.3333, 0.4776], ["Si", 0.0, 0.6667, 0.4776], ["Si", 0.0, 0.1667, 0.4776], ["C", 0.1667, 0.6667, 0.4641], ["C", 0.3333, 0.0, 0.4641], ["C", 0.1667, 0.1667, 0.4641], ["C", 0.3333, 0.5, 0.4641], ["C", 0.5, 0.8333, 0.4641], ["C", 0.5, 0.3333, 0.4641], ["C", 0.6667, 0.6667, 0.4641], ["C", 0.8333, 0.0, 0.4641], ["C", 0.6667, 0.1667, 0.4641], ["C", 0.8333, 0.5, 0.4641], ["C", 0.0, 0.8333, 0.4641], ["C", 0.0, 0.3333, 0.4641], ["Si", 0.1667, 0.6667, 0.4238], ["Si", 0.3333, 0.0, 0.4238], ["Si", 0.1667, 0.1667, 0.4238], ["Si", 0.3333, 0.5, 0.4238], ["Si", 0.5, 0.8333, 0.4238], ["Si", 0.5, 0.3333, 0.4238], ["Si", 0.6667, 0.6667, 0.4238], ["Si", 0.8333, 0.0, 0.4238], ["Si", 0.6667, 0.1667, 0.4238], ["Si", 0.8333, 0.5, 0.4238], ["Si", 0.0, 0.8333, 0.4238], ["Si", 0.0, 0.3333, 0.4238], ["C", 1.0, 0.5, 0.4105], ["C", 0.1667, 0.8333, 0.4105], ["C", 0.0, 0.0, 0.4105], ["C", 0.1667, 0.3333, 0.4105], ["C", 0.3333, 0.6667, 0.4105], ["C", 0.3333, 0.1667, 0.4105], ["C", 0.5, 0.5, 0.4105], ["C", 0.6667, 0.8333, 0.4105], ["C", 0.5, 1.0, 0.4105], ["C", 0.6667, 0.3333, 0.4105], ["C", 0.8333, 0.6667, 0.4105], ["C", 0.8333, 0.1667, 0.4105], ["Si", 1.0, 0.5, 0.37], ["Si", 0.1667, 0.8333, 0.37], ["Si", 0.0, 0.0, 0.37], ["Si", 0.1667, 0.3333, 0.37], ["Si", 0.3333, 0.6667, 0.37], ["Si", 0.3333, 0.1667, 0.37], ["Si", 0.5, 0.5, 0.37], ["Si", 0.6667, 0.8333, 0.37], ["Si", 0.5, 1.0, 0.37], ["Si", 0.6667, 0.3333, 0.37], ["Si", 0.8333, 0.6667, 0.37], ["Si", 0.8333, 0.1667, 0.37], ["C", 0.1667, 0.6667, 0.3566], ["C", 0.3333, 0.0, 0.3566], ["C", 0.1667, 0.1667, 0.3566], ["C", 0.3333, 0.5, 0.3566], ["C", 0.5, 0.8333, 0.3566], ["C", 0.5, 0.3333, 0.3566], ["C", 0.6667, 0.6667, 0.3566], ["C", 0.8333, 0.0, 0.3566], ["C", 0.6667, 0.1667, 0.3566], ["C", 0.8333, 0.5, 0.3566], ["C", 0.0, 0.8333, 0.3566], ["C", 0.0, 0.3333, 0.3566], ["H", 0.1667, 0.6667, 0.3337], ["H", 0.3333, 0.0, 0.3337], ["H", 0.1667, 0.1667, 0.3337], ["H", 0.3333, 0.5, 0.3337], ["H", 0.5, 0.8333, 0.3337], ["H", 0.5, 0.3333, 0.3337], ["H", 0.6667, 0.6667, 0.3337], ["H", 0.8333, 0.0, 0.3337], ["H", 0.6667, 0.1667, 0.3337], ["H", 0.8333, 0.5, 0.3337], ["H", 0.0, 0.8333, 0.3337], ["H", 0.0, 0.3333, 0.3337], ["Si", 0.0018, 0.5043, 0.0003], ["Si", 0.1661, 0.8337, 0.0015], ["Si", 0.9988, 0.0007, 0.0023], ["Si", 0.1672, 0.3298, 0.9989], ["Si", 0.3333, 0.6642, 0.9988], ["Si", 0.3292, 0.1653, 0.9991], ["Si", 0.5071, 0.5061, 0.9987], ["Si", 0.671, 0.8368, 0.0029], ["Si", 0.4992, 0.9952, 0.0003], ["Si", 0.665, 0.3299, 0.9989], ["Si", 0.8349, 0.6669, 0.001], ["Si", 0.8317, 0.1724, 0.9979], ["C", 0.1691, 0.6677, 0.0137], ["C", 0.334, 0.001, 0.0126], ["C", 0.1671, 0.1669, 0.0146], ["C", 0.3344, 0.498, 0.0118], ["C", 0.499, 0.8302, 0.0137], ["C", 0.4994, 0.3331, 0.0113], ["C", 0.6706, 0.6683, 0.0145], ["C", 0.8354, 0.008, 0.0138], ["C", 0.6649, 0.1651, 0.013], ["C", 0.8314, 0.4978, 0.0132], ["C", 0.9991, 0.8334, 0.0144], ["C", 0.0018, 0.3358, 0.0115], ["Si", 0.1674, 0.6666, 0.0538], ["Si", 0.3334, 0.0004, 0.0535], ["Si", 0.1672, 0.1672, 0.0541], ["Si", 0.3334, 0.4993, 0.0529], ["Si", 0.4991, 0.8322, 0.0538], ["Si", 0.4996, 0.3331, 0.0529], ["Si", 0.6675, 0.6664, 0.0542], ["Si", 0.8338, 0.0026, 0.0539], ["Si", 0.6666, 0.1662, 0.0534], ["Si", 0.8325, 0.4992, 0.0536], ["Si", 0.9994, 0.8331, 0.0543], ["Si", 0.0003, 0.3335, 0.053], ["C", 0.1667, 0.5, 0.0671], ["C", 0.3333, 0.8333, 0.0671], ["C", 0.1667, 1.0, 0.0671], ["C", 0.3333, 0.3333, 0.0671], ["C", 0.5, 0.6667, 0.0671], ["C", 0.5, 0.1667, 0.0671], ["C", 0.6667, 0.5, 0.0671], ["C", 0.8333, 0.8333, 0.0671], ["C", 0.6667, 1.0, 0.0671], ["C", 0.8333, 0.3333, 0.0671], ["C", 0.0, 0.6667, 0.0671], ["C", 0.0, 0.1667, 0.0671], ["Si", 0.1667, 0.5, 0.1075], ["Si", 0.3333, 0.8333, 0.1075], ["Si", 0.1667, 1.0, 0.1075], ["Si", 0.3333, 0.3333, 0.1075], ["Si", 0.5, 0.6667, 0.1075], ["Si", 0.5, 0.1667, 0.1075], ["Si", 0.6667, 0.5, 0.1075], ["Si", 0.8333, 0.8333, 0.1075], ["Si", 0.6667, 1.0, 0.1075], ["Si", 0.8333, 0.3333, 0.1075], ["Si", 0.0, 0.6667, 0.1075], ["Si", 0.0, 0.1667, 0.1075], ["C", 0.1667, 0.6667, 0.121], ["C", 0.3333, 0.0, 0.121], ["C", 0.1667, 0.1667, 0.121], ["C", 0.3333, 0.5, 0.121], ["C", 0.5, 0.8333, 0.121], ["C", 0.5, 0.3333, 0.121], ["C", 0.6667, 0.6667, 0.121], ["C", 0.8333, 0.0, 0.121], ["C", 0.6667, 0.1667, 0.121], ["C", 0.8333, 0.5, 0.121], ["C", 0.0, 0.8333, 0.121], ["C", 0.0, 0.3333, 0.121], ["Si", 0.1667, 0.6667, 0.1613], ["Si", 0.3333, 0.0, 0.1613], ["Si", 0.1667, 0.1667, 0.1613], ["Si", 0.3333, 0.5, 0.1613], ["Si", 0.5, 0.8333, 0.1613], ["Si", 0.5, 0.3333, 0.1613], ["Si", 0.6667, 0.6667, 0.1613], ["Si", 0.8333, 0.0, 0.1613], ["Si", 0.6667, 0.1667, 0.1613], ["Si", 0.8333, 0.5, 0.1613], ["Si", 0.0, 0.8333, 0.1613], ["Si", 0.0, 0.3333, 0.1613], ["C", 1.0, 0.5, 0.1746], ["C", 0.1667, 0.8333, 0.1746], ["C", 0.0, 0.0, 0.1746], ["C", 0.1667, 0.3333, 0.1746], ["C", 0.3333, 0.6667, 0.1746], ["C", 0.3333, 0.1667, 0.1746], ["C", 0.5, 0.5, 0.1746], ["C", 0.6667, 0.8333, 0.1746], ["C", 0.5, 1.0, 0.1746], ["C", 0.6667, 0.3333, 0.1746], ["C", 0.8333, 0.6667, 0.1746], ["C", 0.8333, 0.1667, 0.1746], ["Si", 1.0, 0.5, 0.215], ["Si", 0.1667, 0.8333, 0.215], ["Si", 0.0, 0.0, 0.215], ["Si", 0.1667, 0.3333, 0.215], ["Si", 0.3333, 0.6667, 0.215], ["Si", 0.3333, 0.1667, 0.215], ["Si", 0.5, 0.5, 0.215], ["Si", 0.6667, 0.8333, 0.215], ["Si", 0.5, 1.0, 0.215], ["Si", 0.6667, 0.3333, 0.215], ["Si", 0.8333, 0.6667, 0.215], ["Si", 0.8333, 0.1667, 0.215], ["C", 0.1667, 0.6667, 0.2285], ["C", 0.3333, 0.0, 0.2285], ["C", 0.1667, 0.1667, 0.2285], ["C", 0.3333, 0.5, 0.2285], ["C", 0.5, 0.8333, 0.2285], ["C", 0.5, 0.3333, 0.2285], ["C", 0.6667, 0.6667, 0.2285], ["C", 0.8333, 0.0, 0.2285], ["C", 0.6667, 0.1667, 0.2285], ["C", 0.8333, 0.5, 0.2285], ["C", 0.0, 0.8333, 0.2285], ["C", 0.0, 0.3333, 0.2285], ["H", 0.1667, 0.6667, 0.2513], ["H", 0.3333, 0.0, 0.2513], ["H", 0.1667, 0.1667, 0.2513], ["H", 0.3333, 0.5, 0.2513], ["H", 0.5, 0.8333, 0.2513], ["H", 0.5, 0.3333, 0.2513], ["H", 0.6667, 0.6667, 0.2513], ["H", 0.8333, 0.0, 0.2513], ["H", 0.6667, 0.1667, 0.2513], ["H", 0.8333, 0.5, 0.2513], ["H", 0.0, 0.8333, 0.2513], ["H", 0.0, 0.3333, 0.2513], ["O", 0.8481, 0.1712, 0.6198], ["Zr", 0.7182, 0.0235, 0.7474], ["O", 0.4566, 0.4095, 0.8082], ["O", 0.0588, 0.3799, 0.663], ["O", 0.6949, 0.8473, 0.9691], ["O", 0.0471, 0.6912, 0.9194], ["O", 0.6231, 0.4819, 0.6659], ["Si", 0.7386, 0.2536, 0.9413], ["O", 0.8992, 0.4991, 0.6764], ["Zr", 0.9481, 0.645, 0.7093], ["O", 0.0939, 0.0822, 0.731], ["O", 0.0101, 0.0117, 0.9675], ["Si", 0.8155, 0.4136, 0.8824], ["O", 0.1063, 0.831, 0.724], ["O", 0.3277, 0.6547, 0.9639], ["O", 0.441, 0.5994, 0.6602], ["O", 0.6801, 0.9782, 0.8453], ["Si", 0.5024, 0.6146, 0.8768], ["O", 0.751, 0.6205, 0.7131], ["Zr", 0.3336, 0.661, 0.9211], ["O", 0.3537, 0.1582, 0.6202], ["O", 0.3248, 0.2072, 0.8397], ["O", 0.4952, 0.0931, 0.826], ["Si", 0.1481, 0.1469, 0.9522], ["O", 0.7941, 0.6881, 0.786], ["Si", 0.7674, 0.9015, 0.8548], ["O", 0.3533, 0.8591, 0.9178], ["O", 0.5736, 0.9906, 0.7761], ["O", 0.6342, 0.8066, 0.6204], ["O", 0.8554, 0.6704, 0.9643], ["O", 0.6283, 0.0844, 0.7057], ["Si", 0.9822, 0.9606, 0.902], ["O", 0.4522, 0.6271, 0.749], ["O", 0.1597, 0.2981, 0.9637], ["O", 0.1067, 0.1043, 0.9183], ["O", 0.3156, 0.7785, 0.8191], ["O", 0.2699, 0.3759, 0.7584], ["O", 0.3531, 0.6967, 0.62], ["O", 0.4572, 0.4399, 0.7109], ["O", 0.7114, 0.3774, 0.8018], ["O", 0.6589, 0.3306, 0.8677], ["Zr", 0.1741, 0.0077, 0.7011], ["Si", 0.4231, 0.0826, 0.6399], ["O", 0.6678, 0.3191, 0.9637], ["O", 0.8653, 0.5887, 0.8795], ["O", 0.6657, 0.7442, 0.869], ["Zr", 0.1075, 0.0586, 0.8378], ["O", 0.8198, 0.3747, 0.9162], ["Si", 0.6562, 0.4931, 0.6325], ["O", 0.3743, 0.6522, 0.8722], ["O", 0.2973, 0.1546, 0.9639], ["O", 0.8251, 0.1968, 0.9625], ["O", 0.8007, 0.6378, 0.6203], ["O", 0.1406, 0.8221, 0.6183], ["Si", 0.5417, 0.1734, 0.6985], ["Zr", 0.5228, 0.9352, 0.8158], ["O", 0.9934, 0.0053, 0.6204], ["O", 0.1702, 0.1897, 0.6731], ["Zr", 0.067, 0.1812, 0.7615], ["Si", 0.1616, 0.7593, 0.8286], ["O", 0.6643, 0.355, 0.6192], ["Si", 0.3278, 0.3675, 0.8378], ["O", 0.5416, 0.5378, 0.965], ["O", 0.9169, 0.0078, 0.8739], ["O", 0.1552, 0.6695, 0.6615], ["O", 0.2377, 0.4697, 0.7074], ["O", 0.0607, 0.8867, 0.8831], ["O", 0.1754, 0.3269, 0.6219], ["Si", 0.7684, 0.8174, 0.7954], ["O", 0.9048, 0.207, 0.7504], ["Zr", 0.8698, 0.551, 0.7843], ["O", 0.5318, 0.8716, 0.6653], ["Zr", 0.4201, 0.5539, 0.7893], ["O", 0.9896, 0.4973, 0.6207], ["O", 0.4655, 0.4683, 0.8597], ["O", 0.0309, 0.8258, 0.6723], ["O", 0.4948, 0.9805, 0.9659], ["O", 0.294, 0.962, 0.6608], ["O", 0.9284, 0.5395, 0.746], ["Si", 0.661, 0.9634, 0.6877], ["O", 0.0007, 0.5301, 0.9653], ["O", 0.1367, 0.704, 0.8633], ["O", 0.0361, 0.6249, 0.8112], ["O", 0.6246, 0.1159, 0.9218], ["O", 0.5939, 0.7522, 0.8026], ["Zr", 0.6627, 0.7116, 0.9393], ["O", 0.1697, 0.2925, 0.8572], ["Si", 0.0271, 0.7188, 0.8864], ["Zr", 0.2628, 0.4082, 0.6675], ["O", 0.8278, 0.9493, 0.7729], ["O", 0.8547, 0.8348, 0.9191], ["O", 0.4923, 0.5826, 0.911], ["O", 0.4892, 0.0087, 0.6192], ["O", 0.9347, 0.393, 0.8645], ["Si", 0.3544, 0.4832, 0.7301], ["O", 0.5374, 0.1826, 0.6639], ["O", 0.8532, 0.8837, 0.8268], ["O", 0.1436, 0.8178, 0.9668], ["O", 0.2761, 0.4819, 0.8223], ["O", 0.0923, 0.1366, 0.8026], ["Si", 0.008, 0.6761, 0.9527], ["O", 0.5657, 0.8363, 0.9248], ["O", 0.6682, 0.8811, 0.716], ["O", 0.1573, 0.4903, 0.9053], ["O", 0.5144, 0.489, 0.618], ["O", 0.3823, 0.0998, 0.7119], ["Si", 0.512, 0.9534, 0.9324], ["Zr", 0.9798, 0.145, 0.6462], ["Si", 0.4919, 0.7434, 0.6415], ["O", 0.1456, 0.9015, 0.8266], ["Si", 0.1459, 0.8118, 0.652], ["O", 0.8192, 0.0461, 0.6739], ["Zr", 0.5572, 0.2944, 0.8308], ["Si", 0.018, 0.5037, 0.6548], ["O", 0.6335, 0.3369, 0.7107], ["Zr", 0.1458, 0.4713, 0.8646], ["Si", 0.6187, 0.4752, 0.7003]]}, "definitions": "The barrier for holes is the channel's valence edge less the insulator's, and that for electrons is the insulator's conduction edge less the channel's. By our own rule, the glass's valence edge passes over one filled level for every 20 anions, which in oxides usually puts it 0.2 to 0.7 eV under the highest, and with nitrogen can put it further. Its conduction edge passes over up to as many empty levels that are spread over fewer than ten atoms.", "run_times": ["r²SCAN and HSE06 on the channel's crystal (8 atoms): 8 s on 16 vCPUs (Intel Xeon).", "melt, quench and vibrations of the glass with PET-MAD, 6 runs (105 atoms): 914 to 1,838 s each on 4 vCPUs (AMD EPYC, Intel Xeon).", "r²SCAN relaxation of the glass in the DFT code, 6 runs (105 atoms): 167 to 313 s each on 16 vCPUs (AMD EPYC).", "levels of the glass in the DFT code, once with HSE06 and twice with dielectric-dependent PBE0, 6 runs (105 atoms): 193 to 270 s each on 16 vCPUs (AMD EPYC).", "melt and quench of the insulator on the channel with PET-MAD, 10 runs (285 atoms): 733 to 1,445 s each on 16 vCPUs (AMD EPYC, Intel Xeon).", "r²SCAN relaxation of the stack in the DFT code, 10 runs (381 atoms): 179 to 457 s each on 16 vCPUs (AMD EPYC, Intel Xeon)."]}